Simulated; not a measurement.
{"formula": "MgCu4Zn", "space_group": "F-43m", "property": "Bader charges", "method": {"name": "r²SCAN, with Bader's analysis of the density", "program": "our DFT code", "known_error": "In our tests on over 100 crystals, our DFT code's and VASP's mean charges of an element differed by 0.01 e in the median, and by about 0.3 e at most, in perchlorates, where our DFT code's match a calculation with all the electrons."}, "notes": ["A Bader charge is not an oxidation state: in a salt it's usually smaller, and in an alloy it also counts how the atoms share the space.", "Our own script averages the atoms' charges, and gives any maximum of the density on a bond between two like atoms of a non-metal or metalloid to those atoms.", "Electrons between the atoms, as in an electride, count as an atom's unless the density has a maximum there."], "structure": {"cell": {"a": 6.845}, "sites": [["Mg", "4a", 0, 0, 0], ["Cu", "16e", 0.6248, 0.6248, 0.6248], ["Zn", "4c", 0.25, 0.25, 0.25]], "relaxed_in": "r²SCAN", "starting_structure": "a calculated one from the Alexandria database"}, "values": {"mean_charges_e": {"Mg": 1.6, "Cu": -0.41, "Zn": 0.05}, "mean_basin_volumes_Å3": {"Mg": 5.8, "Cu": 14.6, "Zn": 15.8}}, "ground_state": {"method": "r²SCAN", "program": "our DFT code", "energy_above_hull_meV_per_atom": 50, "magnetic_order": "none"}, "run_times": {"this_property": ["Our DFT code, r²SCAN single point with Bader charges (6 atoms, 10×10×10 k-mesh): 13 s on 4 vCPUs (AMD EPYC)."]}}